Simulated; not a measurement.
{"formula": "Sr3Ir4Sn4", "space_group": "I-43m", "property": "Bader charges", "method": {"name": "r²SCAN, with Bader's analysis of the density", "program": "our DFT code", "known_error": "In our tests on over 100 crystals, our DFT code's and VASP's mean charges of an element differed by 0.01 e in the median, and by about 0.3 e at most, in perchlorates, where our DFT code's match a calculation with all the electrons."}, "notes": ["A Bader charge is not an oxidation state: in a salt it's usually smaller, and in an alloy it also counts how the atoms share the space.", "Our own script averages the atoms' charges, and gives any maximum of the density on a bond between two like atoms of a non-metal or metalloid to those atoms.", "Electrons between the atoms, as in an electride, count as an atom's unless the density has a maximum there.", "The values leave out spin–orbit coupling."], "values": {"mean_charges_e": {"Sr": 1.39, "Ir": -1.18, "Sn": 0.14}, "mean_basin_volumes_Å3": {"Sr": 20.2, "Ir": 25.5, "Sn": 26.1}}, "structure": {"cell": {"a": 8.113}, "sites": [["Sr", "6b", 0, 0.5, 0.5], ["Ir", "8c", 0.1248, 0.1248, 0.1248], ["Sn", "8c", 0.3074, 0.3074, 0.3074]], "relaxed_in": "r²SCAN", "starting_structure": "a calculated one from the Materials Project"}, "ground_state": {"method": "r²SCAN", "program": "our DFT code", "energy_above_hull_meV_per_atom": 0, "magnetic_order": "none"}, "run_times": {"this_property": ["Our DFT code, r²SCAN single point with Bader charges (11 atoms, 7×7×7 k-mesh): 16 s on 4 vCPUs (AMD EPYC)."]}}